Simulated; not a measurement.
{"series": "on β-Si₃N₄(0001) with 6.0 NH₂ and 6.0 NH per nm²: first HfCl₄ binds at N–H and loses Cl as HCl; and in this step HY replaces the grafted group's Cl with Y, releasing HCl", "what_changes": "the molecule HY", "about": "These values are gathered from the members' own records, and the series may have further members that aren't given here. A pair of members is compared in the methods that have both. The methods disagree on it if two put it in opposite orders, each by more than any stated margin, and it's otherwise too close to tell if one is within that margin. Signs are counted likewise. A percentage is null where the mean size is within the margin. Agreement between methods doesn't show that they're right.", "quantities": [{"quantity": "the barrier from the lowest earlier minimum on the surface to the saddle, in eV", "methods_and_checks": ["Plane-wave PAW DFT on slabs in the DFT code, with no zero-point terms. A learned potential proposed the structures, r²SCAN+rVV10 converged them, and any other method is a single point on those. This sort of step missed our check against measurements. Against 4 measured apparent activation energies, of silanes with silica's OH and of water with Al–CH₃, with zero-point terms added, r²SCAN+rVV10 was off by 0.27 eV on average (31% of their mean size), and too low in 2. On the same structures the error was 0.26 eV (30%) in HSE06-D3(BJ), 0.28 eV (33%) in rev-vdW-DF2, 0.48 eV (56%) in RPBE. Of 5 differences over 0.3 eV between those cases, r²SCAN+rVV10 had the right sign in 3, and was off by 0.45 eV (55%) on average. One reference was measured in supercritical CO₂, and one is our slope through two measured rates. No barrier of a metal precursor, or on a nitride, was checked. As a rough test of energies, one molecule's ligand exchanges in r²SCAN+rVV10 released this share of a whole cycle's measured heat, which includes the film's condensation: 72% for Al₂O₃. RPBE has no dispersion term, so can put a state that dispersion binds, as it does a large adsorbed molecule, far too high. The methods' agreement is therefore also counted without it."], "members": [{"member": "NH₃", "r²SCAN+rVV10": 1.36, "HSE06-D3(BJ)": 1.45, "rev-vdW-DF2": 1.38, "RPBE": 1.47, "ωB97M-V": 1.34}, {"member": "N₂H₄", "note": "Its own record lists a doubt.", "r²SCAN+rVV10": 1.21, "HSE06-D3(BJ)": 1.2, "rev-vdW-DF2": 1.12, "RPBE": 1.47, "ωB97M-V": 1.5}], "agreement": {"margin": 0.03, "all methods but RPBE": {"on_each_member's_sign": {"agree": 2, "disagree": 0}, "on_each_pair's_order": {"agree": 0, "disagree": 1}}, "all methods": {"on_each_member's_sign": {"agree": 2, "disagree": 0}, "on_each_pair's_order": {"agree": 0, "disagree": 1}}, "HSE06-D3(BJ) against r²SCAN+rVV10": {"on_each_member's_sign": {"agree": 2, "disagree": 0}, "on_each_pair's_order": {"agree": 1, "disagree": 0}, "mean_difference": 0.04, "mean_absolute_difference_as_percent_of_the_mean_size": 3.9, "mean_absolute_difference_in_changes_between_members_as_percent_of_their_mean_size": 66.7}, "rev-vdW-DF2 against r²SCAN+rVV10": {"on_each_member's_sign": {"agree": 2, "disagree": 0}, "on_each_pair's_order": {"agree": 1, "disagree": 0}, "mean_difference": -0.035, "mean_absolute_difference_as_percent_of_the_mean_size": 4.3, "mean_absolute_difference_in_changes_between_members_as_percent_of_their_mean_size": 73.3}, "ωB97M-V against r²SCAN+rVV10": {"on_each_member's_sign": {"agree": 2, "disagree": 0}, "on_each_pair's_order": {"agree": 0, "disagree": 1}, "mean_difference": 0.135, "mean_absolute_difference_as_percent_of_the_mean_size": 12.1, "mean_absolute_difference_in_changes_between_members_as_percent_of_their_mean_size": 206.7}, "RPBE against r²SCAN+rVV10": {"on_each_member's_sign": {"agree": 2, "disagree": 0}, "on_each_pair's_order": {"agree": 0, "disagree": 0, "too_close_to_tell": 1}, "mean_difference": 0.185, "mean_absolute_difference_as_percent_of_the_mean_size": 14.4, "mean_absolute_difference_in_changes_between_members_as_percent_of_their_mean_size": 100.0}}}, {"quantity": "the largest rise on the whole way from the reactants to the products, any desorption included, in eV", "methods_and_checks": ["Plane-wave PAW DFT on slabs in the DFT code, with no zero-point terms. A learned potential proposed the structures, r²SCAN+rVV10 converged them, and any other method is a single point on those. This sort of step missed our check against measurements. Against 4 measured apparent activation energies, of silanes with silica's OH and of water with Al–CH₃, with zero-point terms added, r²SCAN+rVV10 was off by 0.27 eV on average (31% of their mean size), and too low in 2. On the same structures the error was 0.26 eV (30%) in HSE06-D3(BJ), 0.28 eV (33%) in rev-vdW-DF2, 0.48 eV (56%) in RPBE. Of 5 differences over 0.3 eV between those cases, r²SCAN+rVV10 had the right sign in 3, and was off by 0.45 eV (55%) on average. One reference was measured in supercritical CO₂, and one is our slope through two measured rates. No barrier of a metal precursor, or on a nitride, was checked. As a rough test of energies, one molecule's ligand exchanges in r²SCAN+rVV10 released this share of a whole cycle's measured heat, which includes the film's condensation: 72% for Al₂O₃. RPBE has no dispersion term, so can put a state that dispersion binds, as it does a large adsorbed molecule, far too high. The methods' agreement is therefore also counted without it."], "members": [{"member": "NH₃", "r²SCAN+rVV10": 1.73, "HSE06-D3(BJ)": 1.79, "rev-vdW-DF2": 1.65, "RPBE": 1.47, "ωB97M-V": 1.71}, {"member": "N₂H₄", "note": "Its own record lists a doubt.", "r²SCAN+rVV10": 1.68, "HSE06-D3(BJ)": 1.7, "rev-vdW-DF2": 1.55, "RPBE": 1.47, "ωB97M-V": 1.69}], "agreement": {"margin": 0.03, "all methods but RPBE": {"on_each_member's_sign": {"agree": 2, "disagree": 0}, "on_each_pair's_order": {"agree": 0, "disagree": 0, "too_close_to_tell": 1}}, "all methods": {"on_each_member's_sign": {"agree": 2, "disagree": 0}, "on_each_pair's_order": {"agree": 0, "disagree": 0, "too_close_to_tell": 1}}, "HSE06-D3(BJ) against r²SCAN+rVV10": {"on_each_member's_sign": {"agree": 2, "disagree": 0}, "on_each_pair's_order": {"agree": 1, "disagree": 0}, "mean_difference": 0.04, "mean_absolute_difference_as_percent_of_the_mean_size": 2.3, "mean_absolute_difference_in_changes_between_members_as_percent_of_their_mean_size": 80.0}, "rev-vdW-DF2 against r²SCAN+rVV10": {"on_each_member's_sign": {"agree": 2, "disagree": 0}, "on_each_pair's_order": {"agree": 1, "disagree": 0}, "mean_difference": -0.105, "mean_absolute_difference_as_percent_of_the_mean_size": 6.2, "mean_absolute_difference_in_changes_between_members_as_percent_of_their_mean_size": 100.0}, "ωB97M-V against r²SCAN+rVV10": {"on_each_member's_sign": {"agree": 2, "disagree": 0}, "on_each_pair's_order": {"agree": 0, "disagree": 0, "too_close_to_tell": 1}, "mean_difference": -0.005, "mean_absolute_difference_as_percent_of_the_mean_size": 0.9, "mean_absolute_difference_in_changes_between_members_as_percent_of_their_mean_size": 60.0}, "RPBE against r²SCAN+rVV10": {"on_each_member's_sign": {"agree": 2, "disagree": 0}, "on_each_pair's_order": {"agree": 0, "disagree": 0, "too_close_to_tell": 1}, "mean_difference": -0.235, "mean_absolute_difference_as_percent_of_the_mean_size": 13.8, "mean_absolute_difference_in_changes_between_members_as_percent_of_their_mean_size": 100.0}}}, {"quantity": "the saddle's energy from the gas, in eV", "methods_and_checks": ["Plane-wave PAW DFT on slabs in the DFT code, with no zero-point terms. A learned potential proposed the structures, r²SCAN+rVV10 converged them, and any other method is a single point on those. This sort of step missed our check against measurements. Against 4 measured apparent activation energies, of silanes with silica's OH and of water with Al–CH₃, with zero-point terms added, r²SCAN+rVV10 was off by 0.27 eV on average (31% of their mean size), and too low in 2. On the same structures the error was 0.26 eV (30%) in HSE06-D3(BJ), 0.28 eV (33%) in rev-vdW-DF2, 0.48 eV (56%) in RPBE. Of 5 differences over 0.3 eV between those cases, r²SCAN+rVV10 had the right sign in 3, and was off by 0.45 eV (55%) on average. One reference was measured in supercritical CO₂, and one is our slope through two measured rates. No barrier of a metal precursor, or on a nitride, was checked. As a rough test of energies, one molecule's ligand exchanges in r²SCAN+rVV10 released this share of a whole cycle's measured heat, which includes the film's condensation: 72% for Al₂O₃. RPBE has no dispersion term, so can put a state that dispersion binds, as it does a large adsorbed molecule, far too high. The methods' agreement is therefore also counted without it."], "members": [{"member": "NH₃", "r²SCAN+rVV10": 0.84, "HSE06-D3(BJ)": 0.9, "rev-vdW-DF2": 0.88, "RPBE": 1.28, "ωB97M-V": 0.85}, {"member": "N₂H₄", "note": "Its own record lists a doubt.", "r²SCAN+rVV10": 0.45, "HSE06-D3(BJ)": 0.5, "rev-vdW-DF2": 0.46, "RPBE": 1.36, "ωB97M-V": 0.8}], "agreement": {"margin": 0.03, "all methods but RPBE": {"on_each_member's_sign": {"agree": 2, "disagree": 0}, "on_each_pair's_order": {"agree": 1, "disagree": 0}}, "all methods": {"on_each_member's_sign": {"agree": 2, "disagree": 0}, "on_each_pair's_order": {"agree": 0, "disagree": 1}}, "HSE06-D3(BJ) against r²SCAN+rVV10": {"on_each_member's_sign": {"agree": 2, "disagree": 0}, "on_each_pair's_order": {"agree": 1, "disagree": 0}, "mean_difference": 0.055, "mean_absolute_difference_as_percent_of_the_mean_size": 8.5, "mean_absolute_difference_in_changes_between_members_as_percent_of_their_mean_size": 2.6}, "rev-vdW-DF2 against r²SCAN+rVV10": {"on_each_member's_sign": {"agree": 2, "disagree": 0}, "on_each_pair's_order": {"agree": 1, "disagree": 0}, "mean_difference": 0.025, "mean_absolute_difference_as_percent_of_the_mean_size": 3.9, "mean_absolute_difference_in_changes_between_members_as_percent_of_their_mean_size": 7.7}, "ωB97M-V against r²SCAN+rVV10": {"on_each_member's_sign": {"agree": 2, "disagree": 0}, "on_each_pair's_order": {"agree": 1, "disagree": 0}, "mean_difference": 0.18, "mean_absolute_difference_as_percent_of_the_mean_size": 27.9, "mean_absolute_difference_in_changes_between_members_as_percent_of_their_mean_size": 87.2}, "RPBE against r²SCAN+rVV10": {"on_each_member's_sign": {"agree": 2, "disagree": 0}, "on_each_pair's_order": {"agree": 0, "disagree": 1}, "mean_difference": 0.675, "mean_absolute_difference_as_percent_of_the_mean_size": 104.7, "mean_absolute_difference_in_changes_between_members_as_percent_of_their_mean_size": 120.5}}}, {"quantity": "the adsorption energy, in eV", "methods_and_checks": ["Plane-wave PAW DFT on slabs in the DFT code, with no zero-point terms. A learned potential proposed the structures, r²SCAN+rVV10 converged them, and any other method is a single point on those. This sort of step missed our check against measurements. Against 4 measured apparent activation energies, of silanes with silica's OH and of water with Al–CH₃, with zero-point terms added, r²SCAN+rVV10 was off by 0.27 eV on average (31% of their mean size), and too low in 2. On the same structures the error was 0.26 eV (30%) in HSE06-D3(BJ), 0.28 eV (33%) in rev-vdW-DF2, 0.48 eV (56%) in RPBE. Of 5 differences over 0.3 eV between those cases, r²SCAN+rVV10 had the right sign in 3, and was off by 0.45 eV (55%) on average. One reference was measured in supercritical CO₂, and one is our slope through two measured rates. No barrier of a metal precursor, or on a nitride, was checked. As a rough test of energies, one molecule's ligand exchanges in r²SCAN+rVV10 released this share of a whole cycle's measured heat, which includes the film's condensation: 72% for Al₂O₃. RPBE has no dispersion term, so can put a state that dispersion binds, as it does a large adsorbed molecule, far too high. The methods' agreement is therefore also counted without it."], "members": [{"member": "NH₃", "r²SCAN+rVV10": -0.52, "HSE06-D3(BJ)": -0.55, "rev-vdW-DF2": -0.51, "RPBE": -0.19, "ωB97M-V": -0.49}, {"member": "N₂H₄", "note": "Its own record lists a doubt.", "r²SCAN+rVV10": -0.72, "HSE06-D3(BJ)": -0.7, "rev-vdW-DF2": -0.66, "RPBE": -0.11, "ωB97M-V": -0.7}], "agreement": {"margin": 0.03, "all methods but RPBE": {"on_each_member's_sign": {"agree": 2, "disagree": 0}, "on_each_pair's_order": {"agree": 1, "disagree": 0}}, "all methods": {"on_each_member's_sign": {"agree": 2, "disagree": 0}, "on_each_pair's_order": {"agree": 0, "disagree": 1}}, "HSE06-D3(BJ) against r²SCAN+rVV10": {"on_each_member's_sign": {"agree": 2, "disagree": 0}, "on_each_pair's_order": {"agree": 1, "disagree": 0}, "mean_difference": -0.005, "mean_absolute_difference_as_percent_of_the_mean_size": 4.0, "mean_absolute_difference_in_changes_between_members_as_percent_of_their_mean_size": 25.0}, "rev-vdW-DF2 against r²SCAN+rVV10": {"on_each_member's_sign": {"agree": 2, "disagree": 0}, "on_each_pair's_order": {"agree": 1, "disagree": 0}, "mean_difference": 0.035, "mean_absolute_difference_as_percent_of_the_mean_size": 5.6, "mean_absolute_difference_in_changes_between_members_as_percent_of_their_mean_size": 25.0}, "ωB97M-V against r²SCAN+rVV10": {"on_each_member's_sign": {"agree": 2, "disagree": 0}, "on_each_pair's_order": {"agree": 1, "disagree": 0}, "mean_difference": 0.025, "mean_absolute_difference_as_percent_of_the_mean_size": 4.0, "mean_absolute_difference_in_changes_between_members_as_percent_of_their_mean_size": 5.0}, "RPBE against r²SCAN+rVV10": {"on_each_member's_sign": {"agree": 2, "disagree": 0}, "on_each_pair's_order": {"agree": 0, "disagree": 1}, "mean_difference": 0.47, "mean_absolute_difference_as_percent_of_the_mean_size": 75.8, "mean_absolute_difference_in_changes_between_members_as_percent_of_their_mean_size": 140.0}}}, {"quantity": "the reaction energy, in eV", "methods_and_checks": ["Plane-wave PAW DFT on slabs in the DFT code, with no zero-point terms. A learned potential proposed the structures, r²SCAN+rVV10 converged them, and any other method is a single point on those. This sort of step missed our check against measurements. Against 4 measured apparent activation energies, of silanes with silica's OH and of water with Al–CH₃, with zero-point terms added, r²SCAN+rVV10 was off by 0.27 eV on average (31% of their mean size), and too low in 2. On the same structures the error was 0.26 eV (30%) in HSE06-D3(BJ), 0.28 eV (33%) in rev-vdW-DF2, 0.48 eV (56%) in RPBE. Of 5 differences over 0.3 eV between those cases, r²SCAN+rVV10 had the right sign in 3, and was off by 0.45 eV (55%) on average. One reference was measured in supercritical CO₂, and one is our slope through two measured rates. No barrier of a metal precursor, or on a nitride, was checked. As a rough test of energies, one molecule's ligand exchanges in r²SCAN+rVV10 released this share of a whole cycle's measured heat, which includes the film's condensation: 72% for Al₂O₃. RPBE has no dispersion term, so can put a state that dispersion binds, as it does a large adsorbed molecule, far too high. The methods' agreement is therefore also counted without it."], "members": [{"member": "NH₃", "r²SCAN+rVV10": 1.21, "HSE06-D3(BJ)": 1.24, "rev-vdW-DF2": 1.14, "RPBE": 1.19, "ωB97M-V": 1.22}, {"member": "N₂H₄", "note": "Its own record lists a doubt.", "r²SCAN+rVV10": 0.84, "HSE06-D3(BJ)": 0.96, "rev-vdW-DF2": 0.84, "RPBE": 1.11, "ωB97M-V": 0.86}], "agreement": {"margin": 0.03, "all methods but RPBE": {"on_each_member's_sign": {"agree": 2, "disagree": 0}, "on_each_pair's_order": {"agree": 1, "disagree": 0}}, "all methods": {"on_each_member's_sign": {"agree": 2, "disagree": 0}, "on_each_pair's_order": {"agree": 1, "disagree": 0}}, "HSE06-D3(BJ) against r²SCAN+rVV10": {"on_each_member's_sign": {"agree": 2, "disagree": 0}, "on_each_pair's_order": {"agree": 1, "disagree": 0}, "mean_difference": 0.075, "mean_absolute_difference_as_percent_of_the_mean_size": 7.3, "mean_absolute_difference_in_changes_between_members_as_percent_of_their_mean_size": 24.3}, "rev-vdW-DF2 against r²SCAN+rVV10": {"on_each_member's_sign": {"agree": 2, "disagree": 0}, "on_each_pair's_order": {"agree": 1, "disagree": 0}, "mean_difference": -0.035, "mean_absolute_difference_as_percent_of_the_mean_size": 3.4, "mean_absolute_difference_in_changes_between_members_as_percent_of_their_mean_size": 18.9}, "ωB97M-V against r²SCAN+rVV10": {"on_each_member's_sign": {"agree": 2, "disagree": 0}, "on_each_pair's_order": {"agree": 1, "disagree": 0}, "mean_difference": 0.015, "mean_absolute_difference_as_percent_of_the_mean_size": 1.5, "mean_absolute_difference_in_changes_between_members_as_percent_of_their_mean_size": 2.7}, "RPBE against r²SCAN+rVV10": {"on_each_member's_sign": {"agree": 2, "disagree": 0}, "on_each_pair's_order": {"agree": 1, "disagree": 0}, "mean_difference": 0.125, "mean_absolute_difference_as_percent_of_the_mean_size": 14.1, "mean_absolute_difference_in_changes_between_members_as_percent_of_their_mean_size": 78.4}}}]}